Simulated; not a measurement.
{"material": "amorphous Sn₇₁Al₁₉Ga₁₀ oxide", "family": "amorphous oxide semiconductors", "design": {"base": "Sn", "second": "Al", "second_percent": 19, "third": "Ga", "third_percent": 10, "fourth": null, "fourth_percent": 0}, "nominal_atomic_percent": {"Al": 6.65, "Ga": 3.5, "O": 64.97, "Sn": 24.87}, "method": "The learned potential PET-MAD-S 1.6 cooled 6 melts of about 99 atoms (starting temperature 3100 to 3700 K) at 67 to 82 K/ps, with its pressure corrected to DFT's, to 45% of their starting temperature, and then to 300 K in a few ps. r²SCAN+rVV10 then relaxed each glass's atoms and volume at 0 K. Springs kept the hot anions from pairing. So fast a quench leaves more disorder than a real glass has, and the composition may really crystallise or unmix. VASP then calculated the cells in r²SCAN+rVV10 at one k-point, without spin. A cell counts as relaxed if no force is over 0.15 eV/Å. A learned potential proposes how the ions follow a strain or a field, and directions in which it slides are pinned. That can leave one cell's modulus a fifth too high. The moduli are Voigt's averages, an upper bound. Neighbours are counted within 1.32 times the cation's usual distance to its three nearest anions, and their means are over the cations. The mean bond length averages each kind of bond's median. The formation energy is from the elements' crystals and molecules, whose runs had their own cutoff and k-meshes, with no correction. The electrons' responses are plain r²SCAN's. ε∞ is from our DFT code, by perturbation theory on a 3×3×3 mesh, with the cells as VASP had relaxed them. The ions' part of κ is VASP's, with Born charges from a finite field at one k-point. The spectrum is VASP's, of independent electrons on a 3×3×3 mesh, with the empty bands raised by HSE06's shift. Tauc's line is fitted where α is 30,000 to 200,000 per cm, and no gap is given where it ends well below the cells' lowest transitions. The index is at 633 nm, from our DFT code's ε∞, with that spectrum's dispersion.", "check_against_measurements": {"summary": "Against measurements on dense films and bulk glasses of oxides and oxynitrides, this method's mean error, and its root-mean-square error in a change, were: density 1% low and 5% (45 cases); Young's modulus 18% low and 21% (29 cases); index 1% high and 3% (34 cases); dielectric constant κ 3% low and 37% (76 cases); Tauc gap 13% low and 23% (31 cases, and 1 with no value). Over amorphous materials of all sorts, they were 1% high and 2% for 50 bond lengths, and 1% high and 13% for 53 coordination numbers. No formation energy or thermal conductivity was compared. Those cases had ε∞ from VASP's finite field at one k-point, so the index and κ with our DFT code's ε∞ haven't been compared with measurements.", "properties": {"density": {"bar": "met", "least_change_taken_as_resolved": "12%"}, "Young's modulus": {"bar": "missed, with an error in a change of 21% (23% among films), against a bar of 11% and 64% for predicting no change", "least_change_taken_as_resolved": "26%"}, "refractive index": {"bar": "missed, with an error in a change of 4.1% among films, against a bar of 3.5% and 19% for predicting no change", "least_change_taken_as_resolved": "7%"}, "dielectric constant κ": {"bar": "missed, with an error in a change of 37% (45% among films), against a bar of 15% and 90% for predicting no change", "least_change_taken_as_resolved": "57%"}, "mean bond length": {"bar": "missed, with an error in a change of 2.7% among films, against a bar of 2% and 22% for predicting no change", "least_change_taken_as_resolved": "4%"}, "mean coordination number": {"bar": "missed, with an error in a change of 13% (15% among films), against a bar of 10% and 69% for predicting no change", "least_change_taken_as_resolved": "17%"}}}, "density_g_per_cm3": {"mean": 5.995, "standard_error": 0.043, "cells": 6}, "youngs_modulus_gpa": {"mean": 140.976, "standard_error": 4.348, "cells": 6}, "refractive_index": {"mean": 2.044, "standard_error": 0.01, "cells": 4}, "static_dielectric_constant": {"mean": 14.341, "standard_error": 0.828, "cells": 4}, "tauc_gap_ev": {"mean": 2.66, "standard_error": 0.032, "cells": 4}, "mean_coordination": {"mean": 5.591, "standard_error": 0.043, "cells": 6}, "mean_bond_length_angstrom": {"mean": 2.016, "standard_error": 0.002, "cells": 6}, "formation_energy_ev_per_atom": {"mean": -2.007, "standard_error": 0.008, "cells": 6}, "reuss_lower_bound_on_youngs_modulus_gpa": 133.142, "neighbours": {"Al": {"O": {"number": 4.923, "median_distance_angstrom": 1.839}}, "Ga": {"O": {"number": 4.667, "median_distance_angstrom": 1.902}}, "O": {"Al": {"number": 0.497, "median_distance_angstrom": 1.839}, "Ga": {"number": 0.254, "median_distance_angstrom": 1.902}, "Sn": {"number": 2.262, "median_distance_angstrom": 2.068}}, "Sn": {"O": {"number": 5.899, "median_distance_angstrom": 2.068}}}, "spectrum": {"note": "Near and below the gap it includes the defect states that so fast a quench leaves.", "photon_energy_ev": [1.7, 2.2, 2.7, 3.2, 3.7, 4.2, 4.7, 5.2, 5.7], "epsilon_2": [0.0, 0.0, 0.03, 0.134, 0.372, 0.717, 0.974, 1.262, 1.47]}, "notes_on_the_results": {"remarks": ["HSE06's highest filled and lowest empty levels at Γ, which may be a defect's, lie 2.50, 2.40, 2.34, 2.66 eV apart in the cells. It puts the six levels on each side of the gap 1.14 eV further apart, on average, than r²SCAN does.", "Tauc's line is fitted to the cells' mean r²SCAN spectrum of independent electrons, raised by that much, where α is 30,000 to 200,000 cm⁻¹. α first reaches 10,000 cm⁻¹ at 3.20 eV and 100,000 cm⁻¹ at 4.65 eV.", "The cells' own indices are 2.034, 2.074, 2.040, 2.028, and those cells' mean density is 6.020 g/cm³."]}, "run_times": ["r²SCAN response to a field in our DFT code, 4 runs (97 to 100 atoms): 24 to 28 s each on one H100."]}